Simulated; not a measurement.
{"property": "capture of carriers at a defect's level", "host": "Hf₀.₅Zr₀.₅O₂ in hafnia's polar orthorhombic form, with Hf and Zr in alternate (001) planes", "formula": "HfZrO4", "space_group": "Pc", "defect": "N on a site of O next to a vacancy of O", "symbol": "N_O–v_O", "level": "(+1/0)", "lies_on": "site 2 of O's 4 kinds (2 Hf and 1 Zr at a mean 2.11 Å in the crystal) and site 3 of O's 4 kinds (2 Hf and 2 Zr at a mean 2.19 Å in the crystal)", "series": ["Capture at the levels of N_O–v_O in Hf₀.₅Zr₀.₅O₂ in hafnia's polar orthorhombic form, with Hf and Zr in alternate (001) planes", "Capture at the (+1/0) level of N_O in Hf₀.₅Zr₀.₅O₂ in hafnia's polar orthorhombic form, with Hf and Zr in alternate (001) planes, alone and with a neighbouring defect", "Capture at the (+1/0) level of v_O in Hf₀.₅Zr₀.₅O₂ in hafnia's polar orthorhombic form, with Hf and Zr in alternate (001) planes, alone and with a neighbouring defect"], "method": "Every value is calculated by DFT, and not measured, in our plane-wave PAW DFT code. Each is under its method's name: the screened hybrid HSE06; DD-r²SCAN, which is r²SCAN with a share of 1/ε∞ = 0.205 of unscreened exact exchange; the middle-range hybrid HISS; or plain r²SCAN, whose gap is too narrow. The cell has 144 sites, on r²SCAN's lattice, with one mean-value k-point and smooth cutoffs centred on 510 eV (HSE06 and HISS) and 540 eV (DD-r²SCAN and r²SCAN). Each charge's start came from a search of many sites, shapes and spins in r²SCAN and HSE06, on an earlier build. HSE06 relaxed those starts. To find two states that a downhill path joins, one charge's structure is then given the other charge and relaxed. Each method relaxed both states at those spins, and followed each along the line through the minima, with closed shells kept unpolarised. Lower electronic states were searched for at both minima's structures, and not at the other points. The points take a looser SCF tolerance than the default, which moved a test's energy by under 0.2 meV. Where the carrier leaves its orbital on the defect, the difference of the two curves is extended as a straight line. Levels have Kumagai and Oba's correction (Phys. Rev. B 89, 195205), and count from that method's own band edges. The ions beyond the cell are added, as a second vibration that a point charge displaces, to the relaxation energies, Huang–Rhys factors, light, barriers and cross-sections. Cross-sections follow Alkauskas, Yan and Van de Walle (Phys. Rev. B 90, 075202), on each method's anharmonic curves. All take HSE06's electron–phonon coupling with the bands within 26 meV of the edge, uncorrected for the cell's charge, and a point charge's Sommerfeld factor at HSE06's harmonic mean mass. That analysis is by our own code. There is no spin–orbit coupling, dispersion term, vibrational entropy or narrowing of the gap by vibrations.", "lab_check": {"result": "This kind missed most of the marks that were set before it was compared with measurements. Only its levels passed. The figures are HSE06's, mostly for Si, Ge and GaN, and no gate oxide or silicon nitride was checked.", "levels": "Passed in HSE06 and DD-r²SCAN, and missed in the other two. 55 of 57 were found, and missed by 0.13 eV on average (10% of the gap), and by up to 0.67. DD-r²SCAN's missed by 0.13, HISS's by 0.18 and r²SCAN's by 0.28. Differences within a host missed by 0.14 eV, which is 90% of their mean size, though those over 0.2 eV had the right sign in 93% of pairs. The only three in oxides (Ga₂O₃ and ZnO) were all about 0.4 eV too shallow (34 to 71% of their depth). HSE06's gaps of GaN and AlN are 8% too narrow, and the other hybrids' 5 to 16% too wide. Oxides' gaps may be further off.", "relaxation_energies": "Missed. 20 were too large by 0.17 eV on average (53% of the measured mean), as an offset and not a factor, and the other hybrids' were larger still. In GaN about 0.07 eV of that comes from how the measured ones are defined. Changes within a host were good to 28%, and those over 0.1 eV had the right sign in 96% of pairs. Ten phonon energies were 37% too low, largely as they leave out the ions beyond the cell.", "light": "Missed. All 16 energies were too low, by 0.45 eV on average (17%; DD-r²SCAN's missed by 12% and HISS's by 11%) and by up to 1.3 in ZnO, though changes over 0.2 eV within a host all had the right sign. Ten widths in GaN were within 11% on average, but their order was unreliable.", "cross_sections": "Missed badly. 30 of 44 got a value. The 16 that release under three times their relaxation energy were off by a median factor of 10, and by up to 10⁵. The other 14 were off by a median factor of about 6,000, and by up to 10¹⁰ or more, nearly all too low, as were all 7 at attractive centres.", "barriers": "Missed. The cross-sections' own had a value for only 11, which missed by 0.02 eV on average, or as much as their size. Of the 16 classical barriers on the curves, 8 were under 0.1 eV, and the rest were 0.12 to 2.3 eV. So a high barrier or a small cross-section here doesn't show that the real capture is slow."}, "known_error": "A random sample, of 69 levels of 25 defects, was repeated in HSE06 in a cell about twice as large, at one k-point. In gaps over 2 eV the levels moved by 0.3% of the gap on average, the relaxation energies by 1.5% of their mean and the barriers by 5% of theirs. In narrower gaps those were 1.3%, 7% and 27%, the last mostly in a few cases. Cross-sections typically moved under twofold, but at worst by over 10⁵ (in Ge). By the later, fuller set of those repeats, about one in nine distances between the minima, and one in seven Huang–Rhys factors, moved by 10% or more. Searching 26 crossings in all coordinates changed their barriers by about 20% of their mean, and lowered 5 by over 0.1 eV. In a small cell, VASP's HSE06 repeated 172 sums of the two relaxation energies to 0.3% of their mean in the wider gaps, and to 0.5% in the narrower. In one more it ended in another electronic state, and was 55% higher. A barrier that rests on an extended curve is rough. Searching 61 defects again, with three times the random moves, found a lower state at 7 of their 183 stable charges (4%).", "definitions": "Q is the mass-weighted distance along the straight line from the higher charge's minimum (x = 0) to the lower's (x = 1). A charge's relaxation energy is its energy at the other's structure above its own minimum. Its phonon energy is from the cell's curvature along Q about that minimum, and its Huang–Rhys factor counts the phonons in its relaxation. A barrier on the curves is the least classical energy at which the two states meet, with the carrier at its band's edge. Tunnelling or a crossing off the line can make a real activation energy far lower, and a repulsive centre's field adds to it. Marcus's is (released − λ)²/4λ, for the mean relaxation energy λ, where the two are within twofold. A capture is inverted if it releases more than the final charge's relaxation energy. Light's energies are vertical ones, between the level and that band's edge. They're given where they lie in the gap and both charges keep the carrier on the defect, and don't show that it glows. A width is at half height, for a Gaussian. It takes one vibration along the line for all those in the cell, and so is narrower than they would give wherever soft and stiff ones both take part. A cross-section is for direct capture by many phonons alone, into one final structure, and is the coefficient over √(3kT/m), with the density-of-states mass. It leaves out capture through excited or hydrogen-like states, other vibrations, Auger capture and light, so a real one can be far larger. The carrier is taken to be in its band, though many oxides trap holes by themselves. A host's atom between the sites, with an empty site beside it, has sometimes just swung aside by about 1 Å, with its bonds whole. A small v is a vacancy.", "notes_with_values_in_HSE06_unless_they_name_another_method": ["In this host HSE06 traps a hole with no defect, about 0.35 eV from its band's edge. So a defect binds one only by as much as its level is deeper than that.", "Some of these results are doubtful; see the notes after them."], "band_gap_eV": {"HSE06": 5.62, "DD-r²SCAN": 6.33, "HISS": 6.49, "r²SCAN": 4.47}, "level_above_valence_band_eV": {"HSE06": 4.06, "DD-r²SCAN": 4.41, "HISS": 4.7, "r²SCAN": 3.25}, "distance_between_the_minima_u½Å": {"HSE06": 3.34, "DD-r²SCAN": 3.37, "HISS": 3.36, "r²SCAN": 3.31}, "longest_move_of_an_atom_Å": {"HSE06": 0.21, "DD-r²SCAN": 0.21, "HISS": 0.21, "r²SCAN": 0.22}, "part_of_each_relaxation_energy_from_ions_beyond_the_cell_eV": 0.29, "states": [{"charge": 1, "net_spin_μB": 0, "structure_in_HSE06": "One N lies 0.33 Å from a 4-fold site of O, with 2 Hf at 2.07 to 2.27 Å, 2 Zr at 2.13 to 2.23 Å and 3 O at 2.60 to 2.67 Å. A 3-fold site of O is empty, 2.22 Å from the N.", "relaxation_energy_eV": {"HSE06": 1.13, "DD-r²SCAN": 1.17, "HISS": 1.22, "r²SCAN": 1.07}, "phonon_energy_meV": {"HSE06": 25, "DD-r²SCAN": 26, "HISS": 27, "r²SCAN": 25}, "Huang_Rhys_factor": {"HSE06": 37.0, "DD-r²SCAN": 38.0, "HISS": 39.0, "r²SCAN": 35.0}}, {"charge": 0, "net_spin_μB": 1, "structure_in_HSE06": "One N lies on a 4-fold site of O, with 2 Hf at 2.08 to 2.23 Å, 2 Zr at 2.14 Å and 3 O at 2.59 to 2.66 Å. A 3-fold site of O is empty, 2.36 Å from the N.", "relaxation_energy_eV": {"HSE06": 1.09, "DD-r²SCAN": 1.14, "HISS": 1.2, "r²SCAN": 1.0}, "phonon_energy_meV": {"HSE06": 25, "DD-r²SCAN": 26, "HISS": 27, "r²SCAN": 25}, "Huang_Rhys_factor": {"HSE06": 35.0, "DD-r²SCAN": 37.0, "HISS": 38.0, "r²SCAN": 33.0}}], "electron_capture": {"reaction": "N_O–v_O(+1) + e⁻ → N_O–v_O(0)", "centre": "attractive", "energy_released_eV": {"HSE06": 1.56, "DD-r²SCAN": 1.92, "HISS": 1.8, "r²SCAN": 1.21}, "barrier_rests_on_an_extended_curve_in": "HSE06, DD-r²SCAN, HISS and r²SCAN", "barrier_on_the_curves_eV": {"HSE06": 0.06, "HISS": 0.08, "r²SCAN": 0.01}, "Marcus's_barrier_eV": {"HSE06": 0.04, "DD-r²SCAN": 0.13, "HISS": 0.07, "r²SCAN": 0.01}, "emitted_light_eV": {"HSE06": 0.46, "DD-r²SCAN": 0.78, "HISS": 0.6, "r²SCAN": 0.21}, "its_width_at_0_K_eV": {"DD-r²SCAN": 0.48}, "absorbed_light_that_frees_the_carrier_eV": {"HSE06": 2.69, "DD-r²SCAN": 3.09, "HISS": 3.02, "r²SCAN": 2.28}, "doubts_on_the_cross_section": "A value over 2.4e-14 cm² passes what s-wave scattering allows at 300 K, so it only shows that the capture is very fast.", "direct_multiphonon_cross_section_at_300_K_cm²": {"HSE06": 3.6e-14, "DD-r²SCAN": 3.3e-15, "HISS": 1.7e-14, "r²SCAN": 1.1e-13}, "its_range_among_the_hybrids_in_decades": 1.0, "in_HSE06": {"coupling_eV_per_u½Å": 0.022, "coupling_taken_at": "N_O–v_O(0)", "Sommerfeld_factor_at_300_K": 9.2, "coefficient_at_300_K_cm³_per_s": 3.1e-07, "cross_section_cm²": {"150 K": 4.6e-14, "450 K": 3.2e-14}, "its_activation_energy_near_300_K_eV": -0.01}}, "hole_capture": {"reaction": "N_O–v_O(0) + h⁺ → N_O–v_O(+1)", "centre": "neutral", "energy_released_eV": {"HSE06": 4.06, "DD-r²SCAN": 4.41, "HISS": 4.7, "r²SCAN": 3.25}, "barrier_on_the_curves_eV": {"DD-r²SCAN": "over 2.5", "HISS": "over 2.5"}, "Marcus's_barrier_eV": {"HSE06": 1.96, "DD-r²SCAN": 2.29, "HISS": "over 2.5", "r²SCAN": 1.19}, "emitted_light_eV": {"HSE06": 2.93, "DD-r²SCAN": 3.24, "HISS": 3.48, "r²SCAN": 2.19}, "its_width_at_0_K_eV": {"HSE06": 0.49, "DD-r²SCAN": 0.5, "HISS": 0.51, "r²SCAN": 0.48}, "absorbed_light_that_frees_the_carrier_eV": {"HSE06": 5.15, "DD-r²SCAN": 5.55, "HISS": 5.89, "r²SCAN": 4.26}, "doubts_on_the_cross_section": "In HSE06 the capture releases over three times its relaxation energy, where one vibration gives far too little, and other routes usually take over.", "direct_multiphonon_cross_section_at_300_K_cm²": {"HSE06": "under 1e-24", "DD-r²SCAN": "under 1e-24", "HISS": "under 1e-24", "r²SCAN": "under 1e-24"}, "in_HSE06": {"coupling_eV_per_u½Å": 0.017, "coupling_taken_at": "N_O–v_O(+1)", "Sommerfeld_factor_at_300_K": 1.0}}, "agreement_between_methods": {"the_level_lies": {"in the gap's upper half": "HSE06, DD-r²SCAN, HISS and r²SCAN"}, "the_lower_barrier_on_the_curves_is": {"the electron's": "HSE06, DD-r²SCAN, HISS and r²SCAN"}, "the_electron's_capture_is": {"inverted": "HSE06, DD-r²SCAN, HISS and r²SCAN"}, "the_hole's_capture_is": {"inverted": "HSE06, DD-r²SCAN, HISS and r²SCAN"}, "range_of_λ_among_the_hybrids_as_percent_of_its_mean": 8}, "atoms_in_HSE06": {"orbital_that_takes_the_carrier": "By Löwdin's projections at x = 0.5 and one k-point, which can make like atoms differ, it has 28% on Hf3 (mostly d), 23% on Zr1 (mostly d) and 14% on Hf1 (mostly d), and 3% on the half of the atoms that is furthest from the defect.", "bonds_and_near_distances_that_change_most_Å_from_+1_to_0": ["Zr1–Hf3 4.150 → 3.921", "Hf1–Hf3 4.170 → 3.970", "Zr1–Hf1 3.744 → 3.571", "O9–Hf3 2.035 → 2.134", "Zr2–N1 2.230 → 2.136", "Zr1–O8 2.155 → 2.217", "Hf4–O6 2.231 → 2.173", "Zr3–O1 2.225 → 2.175", "O2–Zr4 2.083 → 2.036"], "shortest_distances_between_a_vacancy's_neighbours_Å": ["Zr–Hf 3.74 → 3.57 (3.43 in the perfect crystal)", "Zr–Hf 4.15 → 3.92 (3.72 in the perfect crystal)", "Hf–Hf 4.17 → 3.97 (3.77 in the perfect crystal)"], "columns": "atom | place at x = 0, in Å from the defect's middle | move to x = 1, in Å | moments at x = 0 and 1, in μB | Bader charges likewise", "nearest_atoms": ["N1 | -0.32 -1.03 -0.27 | -0.02 -0.14 -0.01 | 0.00 0.04 | -1.79 -1.81", "Hf1 | -1.59 -0.08 1.04 | 0.09 0.03 -0.02 | 0.00 0.16 | 2.68 2.60", "Zr1 | 0.92 -0.10 -1.73 | -0.04 0.04 0.09 | 0.00 0.20 | 2.66 2.55", "Zr2 | -1.70 -2.29 -1.48 | 0.00 0.00 -0.01 | 0.00 0.02 | 2.71 2.69", "Hf2 | 1.17 -2.25 0.94 | 0.01 -0.02 0.00 | 0.00 0.01 | 2.75 2.75", "Hf3 | 1.31 2.91 1.10 | -0.06 -0.10 -0.09 | 0.00 0.27 | 2.73 2.41", "O1 | 2.70 1.63 0.23 | 0.15 0.05 0.02 | 0.00 0.03 | -1.40 -1.40", "O2 | -0.76 1.12 2.55 | -0.10 -0.07 0.18 | 0.00 0.03 | -1.39 -1.39", "O3 | -0.23 -1.37 2.30 | 0.03 0.01 -0.01 | 0.00 0.00 | -1.38 -1.39", "O5 | -2.24 1.65 0.19 | -0.02 0.03 0.04 | 0.00 0.02 | -1.39 -1.40", "O6 | -0.29 3.57 -0.24 | -0.04 0.08 -0.03 | 0.00 0.02 | -1.41 -1.41", "O7 | -0.15 -1.39 -2.90 | -0.01 0.03 0.01 | 0.00 0.01 | -1.37 -1.38", "O8 | 2.48 -1.03 -2.89 | -0.01 0.03 0.03 | 0.00 0.00 | -1.38 -1.38", "Zr3 | 3.50 2.70 -1.55 | 0.01 0.01 -0.01 | 0.00 0.01 | 2.75 2.74", "Zr4 | -1.73 2.70 3.50 | -0.02 0.00 0.01 | 0.00 0.01 | 2.75 2.74", "O9 | 2.49 4.10 2.26 | -0.03 -0.03 -0.02 | 0.00 0.01 | -1.36 -1.38", "Hf4 | -1.41 5.07 0.99 | -0.01 0.00 0.00 | 0.00 0.00 | 2.79 2.78"]}, "curves_in_HSE06": {"columns": "x | Q in u½Å | the cell's energy in eV above its own minimum, of N_O–v_O(+1) | of N_O–v_O(0). Brackets mark a point that the curve leaves out, as one charge's electrons are changing their state there or before it, and a dash one that wasn't obtained.", "points": ["-1.69 | -5.64 | 2.606 | –", "-1.25 | -4.17 | 1.406 | –", "-0.82 | -2.75 | 0.605 | (2.004)", "-0.40 | -1.35 | 0.143 | (1.457)", "0.00 | 0.00 | 0.000 | 0.806", "0.25 | 0.84 | 0.054 | 0.466", "0.50 | 1.67 | 0.214 | 0.211", "0.75 | 2.51 | 0.478 | 0.053", "1.00 | 3.34 | 0.845 | 0.000", "1.40 | 4.69 | 1.653 | 0.145", "1.82 | 6.09 | 2.759 | 0.604", "2.25 | 7.51 | 4.160 | 1.402", "2.70 | 9.01 | 5.914 | 2.601"]}, "host_crystal": {"primitive_cell_Å": ["0.0000 5.0511 0.0000", "-0.0077 0.0000 5.0781", "5.2654 0.0000 -0.0080"], "supercell_matrix": [[-2, 1, -1], [1, -2, -1], [-1, -2, 1]], "nearest_image_Å": 12.5, "means_over_directions_in_r²SCAN": {"optical_permittivity": 4.88, "static_permittivity": 23.6, "mean_longitudinal_optical_phonon_meV": 83}, "masses_of_one_band_and_valley_in_HSE06": {"electron": {"density_of_states": 1.8, "harmonic_mean": 1.8}, "hole": {"density_of_states": 2.5, "harmonic_mean": 1.7}}}, "notes_on_the_results": {"notes_with_values_in_HSE06_unless_they_name_another_method": ["This N_O–v_O(0) lies 0.03 eV above the lowest that was found at that charge, which lies on site 1 of O's 4 kinds (1 Hf and 2 Zr at a mean 2.11 Å in the crystal) and site 4 of O's 4 kinds (2 Hf and 2 Zr at a mean 2.19 Å in the crystal). The level between the two charges' lowest states, which needs a change of site, is at 4.04 eV from the valence band's edge."]}, "run_times": ["HSE06 relaxation and search for lower electronic states in our DFT code, 3 runs (143 atoms): 28 to 36 s each on one H100.", "HSE06 in our DFT code: both charges' relaxations, the points of both curves, and the searches for lower electronic states (143 atoms): 204 s on one H100.", "HSE06 relaxation of the perfect supercell, and band edges in the primitive cell, in our DFT code (144 atoms): 24 s on one H200.", "HSE06 electron–phonon couplings with the band edges in our DFT code (143 atoms): 139 s on one H100.", "DD-r²SCAN in our DFT code: both charges' relaxations, the points of both curves, and the searches for lower electronic states (143 atoms): 229 s on one H100.", "DD-r²SCAN relaxation of the perfect supercell, and band edges in the primitive cell, in our DFT code (144 atoms): 24 s on one H200.", "HISS in our DFT code: both charges' relaxations, the points of both curves, and the searches for lower electronic states (143 atoms): 244 s on one H100.", "HISS relaxation of the perfect supercell, and band edges in the primitive cell, in our DFT code (144 atoms): 34 s on one H200.", "r²SCAN in our DFT code: both charges' relaxations, the points of both curves, and the searches for lower electronic states (143 atoms): 1,019 s on 32 vCPUs (AMD EPYC 9755).", "r²SCAN relaxation of the perfect supercell, and band edges in the primitive cell, in our DFT code (144 atoms): 17 s on 32 vCPUs (AMD EPYC)."]}